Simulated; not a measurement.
{"formula": "Mg6RhAu5", "space_group": "Cmmm", "property": "electric field gradients and quadrupole couplings", "method": {"name": "r²SCAN", "program": "dft", "known_error": "These runs use's own PAW data, which differ from the ground state's."}, "notes": ["The gradients are for atoms at rest. Vzz is the tensor's principal value of largest size. A coupling is the size of eQVzz/h, for the isotope's tabulated quadrupole moment Q (Stone, IAEA, INDC(NDS)-0833, 2021). A site's number counts its element's sites in the structure's order.", "Spin–orbit coupling is left out, which can move the gradients at and beside Au. In our tests it moved some heavy elements' by next to nothing, and Bi's in Bi₂Se₃ by over half."], "caution": "Some of these results are doubtful; see the notes after them.", "values": {"sites": {"Mg1": {"Vzz_1e21_V_per_m2": -0.53, "asymmetry": 0.55, "isotope": "25Mg", "quadrupole_coupling_size_MHz": 2.54, "highest_NQR_line_MHz": 0.724}, "Mg2": {"Vzz_1e21_V_per_m2": -0.44, "asymmetry": 0.05, "isotope": "25Mg", "quadrupole_coupling_size_MHz": 2.11, "highest_NQR_line_MHz": 0.633}, "Rh": {"Vzz_1e21_V_per_m2": 0.7, "asymmetry": 0.45}, "Au1": {"Vzz_1e21_V_per_m2": -16.9, "asymmetry": 0.06, "Vzz_axis": "along c", "isotope": "197Au", "quadrupole_coupling_size_MHz": 224, "highest_NQR_line_MHz": 112}, "Au2": {"Vzz_1e21_V_per_m2": 5.99, "asymmetry": 0.42, "Vzz_axis": "along c", "isotope": "197Au", "quadrupole_coupling_size_MHz": 79.2, "highest_NQR_line_MHz": 40.7}, "Au3": {"Vzz_1e21_V_per_m2": 0.95, "asymmetry": 0.39, "Vzz_axis": "along c", "isotope": "197Au", "quadrupole_coupling_size_MHz": 12.6, "highest_NQR_line_MHz": 6.47}}}, "structure": {"cell": {"a": 4.6, "b": 13.842, "c": 6.394}, "sites": [["Mg", "4k", 0, 0, 0.2451], ["Mg", "8n", 0, 0.3375, 0.2437], ["Rh", "2b", 0.5, 0, 0], ["Au", "2c", 0.5, 0, 0.5], ["Au", "4i", 0, 0.1635, 0], ["Au", "4j", 0, 0.1715, 0.5]], "relaxed_in": "r²SCAN", "starting_structure": "a calculated one from the Alexandria database"}, "ground_state": {"method": "r²SCAN", "program": "dft", "energy_above_hull_meV_per_atom": 13, "magnetic_order": "none"}, "notes_on_the_results": {"notes": ["At Au2, a coarser mesh of k-points changes the gradient by 6%.", "At Au3, a coarser mesh of k-points changes the gradient by 22%.", "By Löwdin's projections in the DFT code, Au1's d orbitals hold 9.82 electrons, and dxy + dx²−y² − (dxz + dyz)/2 − dz² is +0.02, with z along the axis of Vzz; Au2's d orbitals hold 9.83 electrons, and dxy + dx²−y² − (dxz + dyz)/2 − dz² is 0.00, with z along the axis of Vzz; Au3's d orbitals hold 9.83 electrons, and dxy + dx²−y² − (dxz + dyz)/2 − dz² is 0.00, with z along the axis of Vzz. These counts move charge from anions to cations, so they compare only between sites with like neighbours, and to about 0.03 electron. A positive imbalance makes Vzz more positive, but uneven p orbitals, which aren't counted, often outweigh it.", "The gradient at Au1, Au2 and Au3 is less sure than the known error says. Those of linear gold(I) were 11 to 38% too small, and those of square-planar gold(III) up to 1.9 mm/s off, most of all where the measured one is near zero.", "At Mg1, Mg2 and Rh, a coarser mesh of k-points may change the gradient by up to a quarter, or by 0.04 × 10²¹ V/m² where it is small.", "The remaining notes are on the crystal's structure and ground state.", "The crystal's relaxation began in space group P2/m with 12 atoms in the primitive cell, and ended within 0.03 Å of the higher symmetry of space group Cmmm."]}, "run_times": {"this_property": ["r²SCAN single point with electric field gradients (12 atoms, 900 k-points): 85 s on 4 vCPUs (Intel Xeon).", "r²SCAN single point with electric field gradients on a coarser k-mesh as a check (12 atoms, 440 k-points): 89 s on 4 vCPUs (Intel Xeon).", "r²SCAN single point (12 atoms, 440 k-points): 24 s on 16 vCPUs (AMD EPYC).", "Together these used 18 vCPU-minutes."]}}